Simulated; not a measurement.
{"material": "amorphous Y₀.₆Hf₀.₄O₁.₇ on monolayer MoS₂", "family": "amorphous insulators on monolayer channels", "design": {"channel": "MoS2", "host": "Y", "guest": "Hf", "share": 0.4, "nitrogen": 0}, "what": "one periodic stack of partly crystallised Y₀.₆Hf₀.₄O₁.₇ and monolayer MoS₂, with two interfaces", "formula": "Hf16Mo12Y24H8O72S24", "method": "A stack is periodic, with one perfect trigonal prismatic sheet of 12 formula units between the two faces of a film of the insulator. The film was melted and quenched alone by the learned potential PET-MAD, with every mass set to 25 u, and four hydrogens on each face, which extra anions balance (two H₂O in an oxide). Restraints kept it within 21 Å, the anions apart, and each hydrogen on an anion near its face. That potential, with D3's dispersion, laid the sheet on the film and set the stack's height. Then r²SCAN+rVV10 relaxed its atoms for up to about eight steps at Γ, and r²SCAN at one other k-point lined up the sheet and the film's middle by the potentials at their atoms. The insulator's edges are medians over 6 cells of the glass alone, which PET-MAD quenched and r²SCAN relaxed. They are from PBE0 with 1/ε∞ of exact exchange, in one snapshot of PET-MAD's zero-point and 300 K vibrations. The sheet is cut from the 2H crystal, as r²SCAN+rVV10 relaxes that. Its edges are the free sheet's in HSE06, each moved as spin–orbit coupling moves r²SCAN's. The code is our DFT code, but for the crystal, the spin–orbit shifts and the glass's ε∞, which are VASP's.", "check_against_measurements": {"summary": "This method failed its check, against 20 barriers for holes by photoemission on MoS₂ and WS₂ of one or more layers. A change of insulator was 1.31 eV off (root mean square), where 0.5 was allowed and predicting no change gives 1.28. The values were 1.0 eV off, and the worst, one each of TiO₂ and ZnO, 2.5 eV. Three changes of channel on silica were 0.95 eV off, against 0.57. Six conduction edges by internal photoemission were from 0.4 eV too low to 1.4 eV too high. These figures are from before hydrogen was tethered to the anions in the melt. The channel's gap, which the barrier for electrons subtracts, is unchecked, as are the density, the permittivity and the bonds.", "properties": {}}, "caveats": ["The barriers rest on the dipoles of the film's faces, which the potential and the assumed amount of hydrogen set, and the standard errors leave that out. The potential feels no long-range field, and nothing keeps a film unpolarised. So a stack's barriers are for the film's middle, between faces whose own can differ by 2 eV. An insulator that is grown on a sheet may meet it quite differently, and its screening of the sheet's gap isn't included.", "A stack has a gap if r²SCAN gives it over 0.3 eV at its one k-point. The others are averaged in, and the mean is unsound if they are the majority.", "By our own rule, a cell is partly crystallised if its cations' strongest Bragg peak is over half a perfect crystal's. Glassy ones have 0.15 to 0.4 of it, and some lie between.", "The hybrid's gaps of these glasses can miss those of real films by about 2 eV either way. Silica's is 9.9 eV against a measured 8.9 (Afanas'ev and Stesmans, 2000).", "The quick quench leaves defects in some films, such as molecules of water, or silicon with under four anions."], "this_stack": {"electron_barrier_ev": 3.132, "hole_barrier_ev": 0.775, "r2scan_gap_at_one_k_point_ev": 1.419}, "mean_of_all_stacks": {"electron_barrier_ev": 3.19, "hole_barrier_ev": 0.718, "percent_with_a_gap": 100.0}, "partly_crystallised": true, "strongest_bragg_peak_of_the_cations": 0.549, "closest_pair_across_without_hydrogen": {"atoms": "S–O", "angstrom": 2.9}, "hydrogens_on_no_anion": 0, "oxygens_with_two_or_more_hydrogens": 0, "quench_ps": 14.7, "structure_from_learned_potential": {"lattice_angstrom": [[11.0, 0.0, 0.0], [-5.5, 9.526, 0.0], [0.0, 0.0, 23.882]], "sites_fractional": [["Mo", 0.1715, 0.6893, 0.0656], ["S", 0.8415, 0.359, 0.0016], ["S", 0.8429, 0.3587, 0.131], ["Mo", 0.3397, 0.0256, 0.0661], ["S", 0.0055, 0.6906, 0.0011], ["S", 0.0081, 0.6918, 0.1316], ["Mo", 0.1734, 0.1902, 0.0672], ["S", 0.8403, 0.8575, 0.0019], ["S", 0.8427, 0.8608, 0.1317], ["Mo", 0.3405, 0.5256, 0.0678], ["S", 0.0084, 0.1915, 0.0014], ["S", 0.0078, 0.1921, 0.1318], ["Mo", 0.5081, 0.8602, 0.0663], ["S", 0.1751, 0.524, 0.0012], ["S", 0.1736, 0.5257, 0.1319], ["Mo", 0.5075, 0.3575, 0.0682], ["S", 0.1736, 0.0251, 0.0013], ["S", 0.1743, 0.0243, 0.1319], ["Mo", 0.6747, 0.6924, 0.0679], ["S", 0.3413, 0.3579, 0.0035], ["S", 0.3401, 0.3584, 0.133], ["Mo", 0.8425, 0.026, 0.0664], ["S", 0.5082, 0.6932, 0.0029], ["S", 0.5077, 0.6949, 0.1322], ["Mo", 0.675, 0.1918, 0.0666], ["S", 0.3401, 0.8583, 0.0008], ["S", 0.3367, 0.8568, 0.129], ["Mo", 0.8416, 0.5252, 0.0672], ["S", 0.5081, 0.1931, 0.0021], ["S", 0.5073, 0.1895, 0.1324], ["Mo", 0.0082, 0.8582, 0.0665], ["S", 0.6739, 0.5247, 0.0032], ["S", 0.6744, 0.5248, 0.133], ["Mo", 0.0088, 0.3583, 0.0664], ["S", 0.6759, 0.0262, 0.0012], ["S", 0.6761, 0.0261, 0.1314], ["O", 0.8575, 0.4226, 0.6043], ["O", 0.8677, 0.4058, 0.7184], ["Hf", 0.6555, 0.8808, 0.7533], ["O", 0.8611, 0.9174, 0.5079], ["Y", 0.574, 0.469, 0.2742], ["Y", 0.9564, 0.1372, 0.7912], ["Y", 0.2621, 0.1155, 0.7643], ["O", 0.1074, 0.8498, 0.3157], ["O", 0.5216, 0.7352, 0.4508], ["O", 0.9058, 0.7476, 0.679], ["O", 0.4802, 0.5714, 0.5366], ["O", 0.404, 0.8826, 0.4897], ["Hf", 0.2714, 0.7816, 0.7647], ["Y", 0.5259, 0.9324, 0.6317], ["O", 0.1819, 0.937, 0.5041], ["Hf", 0.4844, 0.2769, 0.6454], ["O", 0.658, 0.6934, 0.7813], ["O", 0.6347, 0.687, 0.347], ["O", 0.5815, 0.8449, 0.5614], ["Y", 0.7189, 0.6931, 0.4946], ["O", 0.6133, 0.7902, 0.6784], ["Hf", 0.2583, 0.0531, 0.3218], ["O", 0.1952, 0.3131, 0.5377], ["O", 0.7417, 0.7171, 0.5941], ["O", 0.0401, 0.992, 0.8273], ["O", 0.9585, 0.2583, 0.3377], ["O", 0.6667, 0.215, 0.3694], ["Y", 0.0517, 0.6883, 0.4867], ["Hf", 0.4571, 0.5792, 0.3917], ["Hf", 0.8894, 0.4331, 0.795], ["O", 0.1775, 0.576, 0.5231], ["Y", 0.8369, 0.2522, 0.6525], ["O", 0.7525, 0.3283, 0.2611], ["O", 0.864, 0.9368, 0.7364], ["O", 0.5963, 0.1729, 0.6772], ["O", 0.8243, 0.5752, 0.5248], ["Y", 0.128, 0.5607, 0.6158], ["O", 0.3913, 0.0146, 0.8118], ["O", 0.2405, 0.1321, 0.3924], ["Hf", 0.8339, 0.0797, 0.3767], ["O", 0.9223, 0.9628, 0.3697], ["O", 0.352, 0.1842, 0.577], ["O", 0.3919, 0.7063, 0.3441], ["Hf", 0.8207, 0.5833, 0.6121], ["O", 0.5005, 0.2193, 0.4767], ["Hf", 0.3885, 0.0388, 0.5286], ["O", 0.4965, 0.269, 0.7566], ["O", 0.0589, 0.5661, 0.3067], ["Y", 0.5156, 0.5999, 0.6247], ["Y", 0.5671, 0.7653, 0.2741], ["Y", 0.538, 0.3126, 0.3889], ["O", 0.4535, 0.2123, 0.2946], ["Y", 0.587, 0.1133, 0.2881], ["O", 0.3756, 0.3882, 0.6574], ["O", 0.9352, 0.4318, 0.4521], ["O", 0.591, 0.8553, 0.8325], ["O", 0.7301, 0.4969, 0.3476], ["Hf", 0.0755, 0.3673, 0.4846], ["O", 0.4076, 0.4056, 0.3441], ["O", 0.4768, 0.9114, 0.733], ["Y", 0.8772, 0.4089, 0.3498], ["O", 0.0295, 0.3615, 0.8029], ["O", 0.4825, 0.9026, 0.2411], ["Y", 0.5003, 0.9087, 0.4055], ["O", 0.5026, 0.5482, 0.8983], ["O", 0.913, 0.2645, 0.5406], ["Hf", 0.8331, 0.8855, 0.6466], ["O", 0.3388, 0.9275, 0.6033], ["O", 0.142, 0.2183, 0.7471], ["O", 0.0283, 0.0033, 0.6213], ["Y", 0.1707, 0.2296, 0.6221], ["Y", 0.4128, 0.3575, 0.5135], ["O", 0.2529, 0.4497, 0.4268], ["Y", 0.0403, 0.9881, 0.4536], ["O", 0.7149, 0.2659, 0.8195], ["O", 0.7665, 0.7119, 0.2565], ["Hf", 0.4024, 0.7066, 0.5226], ["O", 0.6, 0.4082, 0.5806], ["O", 0.6634, 0.9732, 0.328], ["O", 0.4142, 0.4755, 0.7796], ["O", 0.1642, 0.1531, 0.2819], ["Y", 0.9269, 0.7763, 0.7689], ["O", 0.9182, 0.7534, 0.436], ["O", 0.3571, 0.668, 0.6115], ["Y", 0.7489, 0.3376, 0.5195], ["Hf", 0.6008, 0.4832, 0.7591], ["O", 0.7884, 0.5524, 0.7958], ["Hf", 0.2127, 0.7358, 0.3358], ["O", 0.16, 0.8818, 0.7408], ["O", 0.0789, 0.3573, 0.6592], ["O", 0.3122, 0.6458, 0.8077], ["O", 0.0165, 0.188, 0.438], ["O", 0.0382, 0.696, 0.5963], ["O", 0.0656, 0.6665, 0.8147], ["O", 0.647, 0.4963, 0.68], ["O", 0.6069, 0.1198, 0.5615], ["O", 0.2916, 0.1185, 0.6782], ["O", 0.787, 0.0388, 0.6292], ["O", 0.7524, 0.0966, 0.7505], ["Hf", 0.5854, 0.1363, 0.7614], ["O", 0.4708, 0.5628, 0.2396], ["Y", 0.2099, 0.4467, 0.7421], ["O", 0.7081, 0.0433, 0.4423], ["Y", 0.1686, 0.2847, 0.3604], ["O", 0.1785, 0.7205, 0.4129], ["Y", 0.1474, 0.8991, 0.6423], ["Hf", 0.4852, 0.6447, 0.834], ["O", 0.3806, 0.9643, 0.3425], ["O", 0.5524, 0.4922, 0.4428], ["O", 0.1953, 0.6426, 0.7068], ["Y", 0.8647, 0.7421, 0.3449], ["Y", 0.7632, 0.0378, 0.5281], ["H", 0.4298, 0.8804, 0.2068], ["H", 0.175, 0.1874, 0.2443], ["H", 0.816, 0.3571, 0.2299], ["H", 0.8195, 0.7344, 0.2224], ["H", 0.0847, 0.6724, 0.8544], ["H", 0.0524, 0.9815, 0.8667], ["H", 0.414, 0.0282, 0.8511], ["H", 0.4508, 0.4724, 0.9241]]}, "structure_after_r2scan": {"lattice_angstrom": [[11.0, 0.0, 0.0], [-5.5, 9.526, 0.0], [0.0, 0.0, 23.882]], "sites_fractional": [["Mo", 0.1668, 0.7222, 0.0631], ["S", 0.8349, 0.3906, 0.9979], ["S", 0.836, 0.3893, 0.1282], ["Mo", 0.3335, 0.0566, 0.0628], ["S", 0.9999, 0.7224, 0.9981], ["S", 0.0014, 0.723, 0.1293], ["Mo", 0.1665, 0.2219, 0.0641], ["S", 0.8329, 0.8884, 0.9984], ["S", 0.8344, 0.8909, 0.1292], ["Mo", 0.335, 0.5575, 0.0646], ["S", 0.0011, 0.2225, 0.9979], ["S", 0.9999, 0.223, 0.1291], ["Mo", 0.5017, 0.8904, 0.0634], ["S", 0.1693, 0.5567, 0.998], ["S", 0.1671, 0.5566, 0.1293], ["Mo", 0.5009, 0.3895, 0.0648], ["S", 0.166, 0.056, 0.9979], ["S", 0.1674, 0.0554, 0.1291], ["Mo", 0.6668, 0.7224, 0.0646], ["S", 0.3328, 0.3885, 0.0004], ["S", 0.3335, 0.3895, 0.1302], ["Mo", 0.834, 0.0568, 0.0632], ["S", 0.5015, 0.7237, 0.9989], ["S", 0.5014, 0.7246, 0.1299], ["Mo", 0.6678, 0.2234, 0.0632], ["S", 0.3342, 0.8894, 0.9977], ["S", 0.3327, 0.8894, 0.1277], ["Mo", 0.8345, 0.5563, 0.0641], ["S", 0.501, 0.2244, 0.9981], ["S", 0.4999, 0.2208, 0.129], ["Mo", 0.0004, 0.889, 0.0637], ["S", 0.6683, 0.5562, 0.9998], ["S", 0.6674, 0.5556, 0.1303], ["Mo", 0.0021, 0.39, 0.0631], ["S", 0.6675, 0.0567, 0.9976], ["S", 0.6685, 0.0579, 0.1287], ["O", 0.8588, 0.4153, 0.6118], ["O", 0.8003, 0.3366, 0.7287], ["Hf", 0.6534, 0.8668, 0.7543], ["O", 0.8611, 0.9085, 0.5128], ["Y", 0.5897, 0.4705, 0.2771], ["Y", 0.9601, 0.1231, 0.7917], ["Y", 0.2699, 0.107, 0.7638], ["O", 0.1112, 0.8452, 0.3215], ["O", 0.5298, 0.7262, 0.4518], ["O", 0.9086, 0.7348, 0.6797], ["O", 0.4785, 0.5569, 0.5366], ["O", 0.3906, 0.8602, 0.4846], ["Hf", 0.2747, 0.7717, 0.7641], ["Y", 0.5237, 0.92, 0.6322], ["O", 0.1804, 0.9251, 0.5029], ["Hf", 0.4877, 0.2627, 0.6451], ["O", 0.6533, 0.6776, 0.7804], ["O", 0.6333, 0.6729, 0.345], ["O", 0.578, 0.8348, 0.5603], ["Y", 0.7194, 0.6852, 0.4966], ["O", 0.6132, 0.7764, 0.679], ["Hf", 0.2657, 0.0452, 0.3315], ["O", 0.1956, 0.3003, 0.5411], ["O", 0.7403, 0.7065, 0.5948], ["O", 0.0504, 0.9832, 0.8268], ["O", 0.9801, 0.2735, 0.3412], ["O", 0.7069, 0.226, 0.3651], ["Y", 0.0493, 0.6813, 0.4891], ["Hf", 0.4599, 0.5661, 0.3938], ["Hf", 0.8757, 0.4093, 0.8], ["O", 0.1762, 0.5664, 0.5233], ["Y", 0.8399, 0.2366, 0.653], ["O", 0.6855, 0.3288, 0.2418], ["O", 0.8644, 0.9219, 0.7378], ["O", 0.588, 0.1487, 0.6726], ["O", 0.8259, 0.5649, 0.5254], ["Y", 0.128, 0.5503, 0.6161], ["O", 0.401, 0.0112, 0.8102], ["O", 0.2389, 0.1222, 0.4005], ["Hf", 0.8382, 0.094, 0.3778], ["O", 0.9228, 0.9695, 0.3708], ["O", 0.3547, 0.1703, 0.5761], ["O", 0.3913, 0.6951, 0.346], ["Hf", 0.822, 0.5754, 0.6125], ["O", 0.5093, 0.2096, 0.4758], ["Hf", 0.3886, 0.0236, 0.5268], ["O", 0.5032, 0.2604, 0.7529], ["O", 0.0676, 0.5641, 0.296], ["Y", 0.5146, 0.5868, 0.625], ["Y", 0.567, 0.7587, 0.2756], ["Y", 0.5659, 0.3148, 0.3908], ["O", 0.4616, 0.2041, 0.3074], ["Y", 0.5962, 0.1168, 0.2886], ["O", 0.3785, 0.3774, 0.6604], ["O", 0.927, 0.4086, 0.4588], ["O", 0.5907, 0.8391, 0.8338], ["O", 0.7538, 0.5012, 0.3497], ["Hf", 0.0759, 0.3551, 0.4903], ["O", 0.4119, 0.3988, 0.3444], ["O", 0.48, 0.9003, 0.733], ["Y", 0.9195, 0.4365, 0.3626], ["O", 0.0242, 0.3485, 0.7987], ["O", 0.4951, 0.907, 0.2393], ["Y", 0.5107, 0.8952, 0.4052], ["O", 0.502, 0.5451, 0.9036], ["O", 0.9155, 0.2557, 0.5486], ["Hf", 0.8327, 0.873, 0.6482], ["O", 0.3359, 0.9094, 0.6], ["O", 0.1441, 0.2058, 0.7458], ["O", 0.0286, 0.992, 0.6238], ["Y", 0.1733, 0.2176, 0.6259], ["Y", 0.4123, 0.3434, 0.5124], ["O", 0.2603, 0.4397, 0.432], ["Y", 0.0362, 0.9818, 0.4565], ["O", 0.7112, 0.2473, 0.83], ["O", 0.7811, 0.7163, 0.2574], ["Hf", 0.4022, 0.6931, 0.5227], ["O", 0.6011, 0.3932, 0.5797], ["O", 0.67, 0.9712, 0.3281], ["O", 0.4137, 0.4537, 0.784], ["O", 0.1806, 0.1457, 0.2856], ["Y", 0.934, 0.7668, 0.7693], ["O", 0.9161, 0.7521, 0.4384], ["O", 0.3565, 0.6537, 0.6111], ["Y", 0.7459, 0.3244, 0.5238], ["Hf", 0.6033, 0.4737, 0.7568], ["O", 0.7905, 0.5409, 0.7944], ["Hf", 0.2088, 0.7229, 0.335], ["O", 0.165, 0.8726, 0.7404], ["O", 0.0778, 0.348, 0.6624], ["O", 0.3146, 0.6317, 0.8052], ["O", 0.0137, 0.1814, 0.4416], ["O", 0.0389, 0.6863, 0.5952], ["O", 0.0691, 0.6565, 0.8146], ["O", 0.6503, 0.4876, 0.678], ["O", 0.6032, 0.1027, 0.5599], ["O", 0.2928, 0.1075, 0.677], ["O", 0.7835, 0.0233, 0.63], ["O", 0.7568, 0.0812, 0.7523], ["Hf", 0.6033, 0.1392, 0.7594], ["O", 0.4897, 0.5629, 0.2344], ["Y", 0.2126, 0.4348, 0.7423], ["O", 0.7096, 0.0417, 0.4437], ["Y", 0.1747, 0.2745, 0.3645], ["O", 0.1183, 0.6545, 0.405], ["Y", 0.1496, 0.8882, 0.6418], ["Hf", 0.4845, 0.6295, 0.8343], ["O", 0.3841, 0.9501, 0.3468], ["O", 0.5587, 0.4834, 0.4432], ["O", 0.1931, 0.6325, 0.7064], ["Y", 0.8705, 0.7473, 0.3472], ["Y", 0.7635, 0.0288, 0.5295], ["H", 0.421, 0.8781, 0.2121], ["H", 0.2334, 0.2054, 0.2548], ["H", 0.7797, 0.3823, 0.2273], ["H", 0.8423, 0.7428, 0.2254], ["H", 0.0902, 0.6593, 0.854], ["H", 0.068, 0.9727, 0.8656], ["H", 0.4286, 0.0231, 0.849], ["H", 0.454, 0.4485, 0.9152]]}, "definitions": "The barrier for holes is the channel's valence edge less the insulator's, and that for electrons is the insulator's conduction edge less the channel's. By our own rule, the glass's valence edge passes over one filled level for every 20 anions, which in oxides usually puts it 0.2 to 0.7 eV under the highest, and with nitrogen can put it further. Its conduction edge passes over up to as many empty levels that are spread over fewer than ten atoms.", "run_times": ["r²SCAN and HSE06 on the channel in our DFT code, 2 runs (3 to 12 atoms): 8 to 30 s each on 16 vCPUs (AMD EPYC, Intel Xeon).", "melt, quench and vibrations of the glass with PET-MAD, 6 runs (100 atoms): 817 to 2,435 s each on 4 vCPUs (AMD EPYC, Intel Xeon).", "r²SCAN relaxation of the glass in our DFT code, 6 runs (100 atoms): 162 to 617 s each on 16 vCPUs (AMD EPYC, Intel Xeon).", "levels of the glass in our DFT code, once with HSE06 and twice with dielectric-dependent PBE0, 6 runs (100 atoms): 438 to 1,400 s each on 16 vCPUs (AMD EPYC, Intel Xeon).", "melt and quench of the film with PET-MAD, 16 runs (120 atoms): 1,309 to 3,450 s each on 4 vCPUs (AMD EPYC).", "relaxation of the sheet on the film with PET-MAD and D3, 16 runs (156 atoms): 370 to 601 s each on 4 vCPUs (AMD EPYC).", "r²SCAN+rVV10 relaxation of the stack in our DFT code, 16 runs (156 atoms): 68 to 135 s each on 16 vCPUs (AMD EPYC, Intel Xeon)."]}